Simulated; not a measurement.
{"formula": "MgTiO3", "space_group": "R-3", "property": "core-level binding energy in X-ray photoemission", "of": {"line": "Mg 2p3/2"}, "method": {"name": "HSE06 without the valence electrons' spin–orbit coupling, with a core electron taken out of one atom in a supercell of 80 atoms, and the valence electrons relaxed (ΔSCF)", "program": "dft", "known_error": "In our tests without moments, this calculation in HSE06 missed 25 measured lines of B to Ti by 0.45 eV on average, mostly on the low side."}, "notes": ["The hole leaves the supercell charged. The DFT code adds 0.50 eV for its periodic images, with the electrons' permittivity of 3.6 to 4.8 that it gives in r²SCAN.", "Counted from the valence band's top, an energy tells as much of that top as of the atom's charge, and a spectrum that is counted from the Fermi level would lie higher.", "The energies are the calculation's own, with no measured line to set their scale. In the supercell, the DFT code's search for a lower state of the electrons was off. Satellites, vibrations and surfaces are left out.", "The remaining notes are on the crystal's structure and ground state.", "In a wide-gap oxide of Ti, V, Nb, Ta, Mo or W, the gap in r²SCAN is typically 0 to 15% below the measured edge of absorption, by our tests."], "structure": {"cell": {"a": 5.054, "c": 13.879}, "sites": [["Mg", "6c", 0, 0, 0.1454], ["Ti", "6c", 0, 0, 0.356], ["O", "18f", 0.0177, 0.3717, 0.92]], "relaxed_in": "r²SCAN", "starting_structure": "a measured one from the Crystallography Open Database"}, "values": {"binding_energy_from_the_valence_band_top_eV": 46.42, "counted_from": "the valence band's top"}, "ground_state": {"method": "r²SCAN", "program": "dft", "energy_above_hull_meV_per_atom": 0, "magnetic_order": "none"}, "notes_on_the_results": {"notes": ["The same calculation in plain r²SCAN gives 48.49 eV. Part of that difference is the core's own, and alike in all of the element's crystals."]}, "run_times": {"this_property": ["HSE06 single point (10 atoms, 72 k-points): 9 s on 16 vCPUs (AMD EPYC).", "r²SCAN DFPT permittivity and Born charges with their ground state (10 atoms, 98 k-points, 98-point k-mesh for the density and further k-points of its own for the field's response): 7 s on 16 vCPUs (AMD EPYC).", "pydefect, image-charge correction: 2 s on 4 vCPUs (Intel Xeon).", "HSE06 ΔSCF core-level binding energy from a ground state and a spin-polarised core-hole run (80 atoms, 9 k-points): 24 min on 16 vCPUs (AMD EPYC).", "r²SCAN single point (10 atoms, 72 k-points): 5 s on 4 vCPUs (AMD EPYC).", "r²SCAN ΔSCF core-level binding energy from a ground state and a spin-polarised core-hole run (80 atoms, 9 k-points): 63 s on 16 vCPUs (AMD EPYC).", "Together these used 6.9 vCPU-hours."]}}